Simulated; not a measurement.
{"formula": "ZnGa5Al4", "space_group": "I4", "property": "optical response and colour of a metal", "method": {"name": "r²SCAN", "program": "dft", "known_error": "In our tests on 21 metals, its reflectance near 633 nm missed the measured one by 4 percentage points in the median, but by 19 to 28 in copper, TiN and AuAl₂, and in an earlier test by 38 in VN."}, "notes": ["The spectrum is that of independent particles, without local fields or spin–orbit coupling. The free electrons' damping isn't calculated, but taken as 0.1 eV. The transitions between bands are smeared by 0.1 eV, and their lifetimes, which would smooth peaks and dips, are left out.", "A reflectance is a flat surface's at normal incidence, and the colour is that of its mirror reflection in daylight. They and ε are means over polarisations. The film is free-standing and has that mean ε, and the sunlight is AM1.5G. The sphere is far smaller than the wavelength, and a value for a range is a mean over photon energy.", "The lowest plasmon is taken as the first energy at which ε₁ rises through zero with an ε₂ under 2, or under 5 if that zero is sharp. The strongest peak of energy loss can lie far higher. Over 8 eV ε₁ often grazes zero, so the plasmon can be many eV wide, and another zero could have counted. Its energy hasn't been tested against measurement."], "structure": {"cell": {"a": 7.986, "c": 5.627}, "sites": [["Zn", "2a", 0, 0, 0], ["Ga", "2a", 0, 0, 0.4493], ["Ga", "8c", 0.0641, 0.2982, 0.2205], ["Al", "8c", 0.0899, 0.2523, 0.7272]], "relaxed_in": "r²SCAN", "starting_structure": "a calculated one from the Alexandria database"}, "values": {"unscreened_plasma_energy_of_free_electrons_eV": 7.24, "least_unscreened_plasma_energy_over_polarisations_eV": 7.08, "polarisation_of_plasmon_and_onset": "none, as they are those of the mean ε", "lowest_plasmon_eV": 14.13, "interband_onset_eV": null, "reflectance_percent": {"450 nm": 86, "550 nm": 87, "633 nm": 87, "650 nm": 87}, "permittivity_at_633_nm": {"ε1": -48, "ε2": 28}, "interband_ε2": {"0.5 eV": 189, "0.75 eV": 146, "1 eV": 98, "1.25 eV": 79, "1.5 eV": 60, "2 eV": 26, "3 eV": 9.0, "5 eV": 2.1}, "plasmonic_quality_−ε1/ε2_at_633_nm": 1.7, "colour_CIELAB": {"L*": 95, "a*": 0, "b*": 1, "C*": 1}, "sunlight_absorbed_by_an_opaque_piece_percent": 14, "daylight_through_a_10_nm_film_percent": 9, "width_of_hyperbolic_range_eV": 0.0, "absorption_of_a_small_sphere_in_water_um2_per_um3": {"400 to 700 nm": 4.2, "700 to 1350 nm": 1.2}, "mean_interband_ε2_from_800_to_2500_nm": 108}, "ground_state": {"method": "r²SCAN", "program": "dft", "energy_above_hull_meV_per_atom": 141, "magnetic_order": "none"}, "notes_on_the_results": {"notes": ["The free electrons' plasma energy is 7.24 eV (7.1 across c and 7.6 along c). With the transitions between bands, the lowest plasmon lies at 14.13 eV, where the mean ε₁ rises through zero and ε₂, with the free electrons' part, is 0.15.", "The mean ε₂ of the transitions between bands is already over 1 at 0.3 eV, the lowest energy that is looked at, so no onset is given. A clear window, in which it stays under 1 just above the plasmon, is looked for only where the plasmon lies under 5 eV.", "At 633 nm, depending on the polarisation, it reflects 88% across c and 85% along c, a contrast of 2 points by the unrounded values.", "The absorption of a small sphere of it in water has no strong, clear peak between 0.5 and 5 eV, but rises to 45 μm² per μm³ by 5 eV. The sphere's plasmon needs ε₁ near −3.5 and a small ε₂."]}, "run_times": {"this_property": ["r²SCAN single point with independent-particle optics (10 atoms, 320 k-points, 80-point k-mesh for the optics, 100 bands, k·p interpolation between the k-points): 76 s on 4 vCPUs (Intel Xeon)."]}}